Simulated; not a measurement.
{"formula": "K2MnHf3S8", "space_group": "R3m", "property": "effective masses", "method": {"name": "r²SCAN+rVV10 without spin–orbit coupling or phonons, as the bare bands' conductivity masses, averaged over each edge's carriers at 300 K", "program": "The DFT code and BoltzTraP2 26.3.1", "known_error": "We have no test on magnets, whose masses depend strongly on the functional."}, "notes": ["A carrier's mass is the harmonic mean over directions.", "The distance to the next band is the least at one k-point, among the states within 0.1 eV of the edge.", "The masses are averaged over magnetic domains.", "The moments are held in their order, which a real crystal may have lost at 300 K. Another order, even of nearly the same energy, can halve or double a heavy mass.", "Values are capped at 50 mₑ. A heavier mass is only rough, and the interpolation's noise can make it far too light.", "The remaining notes are on the crystal's structure and ground state.", "Without a U, the gap in r²SCAN+rVV10 of a compound with moments on an open d shell can be several times too narrow.", "r²SCAN+rVV10 can choose the wrong magnetic order, or give one to a crystal that really has none."], "caution": "Some of these results are doubtful; see the notes after them.", "values": {"electron_mass_mₑ": 0.96, "electron_masses_by_direction_mₑ": {"in the ab plane": 0.66, "along c": 10}, "electron_density_of_states_mass_mₑ": 2.0, "effective_density_of_conduction_states_at_300_K_per_cm3": 6.9e+19, "distance_to_the_next_conduction_band_of_its_spin_eV": 0.0, "hole_mass_mₑ": 2.1, "hole_masses_by_direction_mₑ": {"in the ab plane": 1.4, "along c": "over 50"}, "hole_density_of_states_mass_mₑ": 4.0, "effective_density_of_valence_states_at_300_K_per_cm3": 2e+20, "distance_to_the_next_valence_band_of_its_spin_eV": 0.21}, "structure": {"cell": {"a": 7.359, "c": 23.472}, "sites": [["K", "3a", 0, 0, 0], ["K", "3a", 0, 0, 0.3487], ["Mn", "3a", 0, 0, 0.5043], ["Hf", "9b", 0.1642, 0.8358, 0.8322], ["S", "3a", 0, 0, 0.2242], ["S", "3a", 0, 0, 0.7695], ["S", "9b", 0.164, 0.836, 0.1059], ["S", "9b", 0.1706, 0.8294, 0.5606]], "relaxed_in": "r²SCAN+rVV10", "starting_structure": "a calculated one from the Alexandria database"}, "ground_state": {"method": "r²SCAN+rVV10", "program": "dft", "energy_above_hull_meV_per_atom": 18, "magnetic_order": "antiferromagnetic"}, "notes_on_the_results": {"notes": ["Holes: 1.38 mₑ in the ab plane and 110 along c, with a harmonic mean of 2.05. Their density-of-states mass, with all bands and valleys, is 4.02 mₑ. At the edge's own wavevector, the next band of its spin lies 0.42 eV lower. Among the states within 0.1 eV of the edge, that vertical distance falls to about 0.21 eV.", "The gap of these bands, 0.96 eV, is well under HSE06's, 1.81, so their edges may be other states than the real ones, or have other shapes.", "The magnetic cell is twice as large as the crystal's primitive cell. That folds the bands, so the next band can be the same one, brought from another wavevector."]}, "run_times": {"this_property": ["r²SCAN+rVV10 single point with band energies, 6 runs (28 atoms, 64 k-points, spin-polarised): from 54 s (bands at 25 k-points) to 13 min (bands at 320 k-points) on 16 vCPUs, summing to 40 min.", "BoltzTraP2, band interpolation and Boltzmann transport (28 atoms, 12 bands, 668 irreducible k-points): 11 s on 4 vCPUs (AMD EPYC).", "Together these used 11 vCPU-hours."]}}